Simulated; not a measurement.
{"step": "NH3* → NH2* + H*", "face": "Al₃Ta(110)", "about": "Part of a network of reactions for the thermal atomic layer deposition of Al3Ta on itself. The slab was cut from the crystal at rev-vdW-DF2's lattice (a = 3.846, c = 8.550 Å), and is 8.1 Å thick, with its lowest 57% of atoms held and Al outermost. In rev-vdW-DF2 it had the lowest surface energy of 23 endings of 9 low-index faces that aren't polar, each in its smallest cell, at chemical potentials midway between those of the film's equilibria with its two neighbouring solids. In rev-vdW-DF2's tests of this slab with Cl, CO and an adatom, a finer k-mesh than the energies' moved an energy of adsorption by up to 0.01 eV (0.7%), a wider cell (where the site was the same) by 0.01 eV (0.6%), and more held layers by 0.04 eV (2.3%), where the percentages are of those energies' mean size.", "method": "Plane-wave PAW DFT in our DFT code. rev-vdW-DF2 made the structures and vibrations, from starts that learned potentials proposed, and r²SCAN+rVV10, optB88-vdW and RPBE are single points on those structures. optB88-vdW is close kin to rev-vdW-DF2, so their agreement shows little, and RPBE has no dispersion, so it binds large fragments too weakly. A star marks what is adsorbed. Each fragment is alone in its cell on a clean face, where a film that grows is crowded and rough. Energies are electronic, with no zero-point energy unless they say so. The slab is Al66Ta18, with its lowest 48 atoms held, in a cell of 1.40 nm² by 25 Å, with a dipole correction. Its k-mesh is 2×2 shifted for structures and 3×3 for energies, which are extrapolated from a Gaussian smearing of 0.2 eV. Each energy had a search for lower electronic states. rev-vdW-DF2's also tested for a magnet, and the other methods have spin only where it found one. Wavenumbers are with the slab held still, so by the reduced mass the stretch of a bond to one of its atoms is too low, by up to about half where that atom is much the lighter. Reactants and products are each at their lowest found, and apart, from runs that aren't among those timed here. Free molecules and solids were relaxed in rev-vdW-DF2 too, in cells and meshes of their own, and each method has one cutoff for them and the slab. Atoms count as bonded within 1.22 times the sum of their covalent radii plus 0.1 Å, and hollows of different stacking aren't told apart.", "search": "The learned potential PET-MAD began 18 scans and 40 guesses with the bonds half made, and refined the lowest, which it also tried at 24 other places. Another learned potential climbed from 32 copies of the lowest tops. DFT tried 3 of the lowest paths, and a lower one may exist. Moves between sites and conformers are taken to be faster than the step. One calculator jumped between all these structures, which is the likely cause of any warning on its trajectory's energy.", "known_errors": ["Against 15 barriers of small molecules on Ru, Rh, Ir and NiAl, derived from measurements (three are those of functionals that match molecular beams, one of them RPBE), the mean absolute error was 0.41 eV (46% of the mean size) in rev-vdW-DF2, 0.50 (55%) in r²SCAN+rVV10, 0.35 (39%) in optB88-vdW and 0.16 (18%) in RPBE. On average rev-vdW-DF2 put the 7 from the gas 0.56 eV (77%) too low, the 5 splittings on the surface 0.29 eV (31%) too low and the 3 recombinations 0.28 eV (22%) too high. In rev-vdW-DF2, 29 differences between them of over 0.2 eV (0.87 on average) were 58% off, and 86% had the right sign. So rev-vdW-DF2 missed our pass mark (0.2 eV and 25%, with differences under 50% off and 85% right in sign). RPBE met it. Trends between faces are barely tested. No measured case had a halogen, a precursor or a large ligand, or was on Mo or a silicide.", "A random 162 steps were searched again on PET-MAD alone, about three times as hard and from another seed. In rev-vdW-DF2 its top was over 0.1 eV lower (about 14% of a typical barrier) in 24, and that much higher in 11. Only 10 of the lower ones were converged saddles that lead to the products, and those were at most 0.5 eV lower.", "As a test of the program alone, VASP made r²SCAN+rVV10 single points on the same structures for 1099 steps of smaller fragments without spin. Its barriers differed from our DFT code's by a mean 0.004 eV (0.6% of their mean size), and by at most 0.03."], "outcome": "The top is a saddle that was converged on DFT's forces, with a negative curvature along its mode. DFT relaxations from its two sides gave the structures before and after it. Those could stop at 0.05 eV/Å, so either may be a shelf and no true minimum.", "top_above_the_reactants_eV": {"rev-vdW-DF2": 1.19, "r²SCAN+rVV10": 1.27, "optB88-vdW": 1.19, "RPBE": 1.3, "range": "0.11 eV, 9% of their mean size (0.08 eV without RPBE)"}, "top_above_the_free_molecule_eV": {"rev-vdW-DF2": 0.32, "r²SCAN+rVV10": 0.31, "optB88-vdW": 0.33, "RPBE": 0.75, "range": "0.44 eV, 103% of their mean size (0.02 eV without RPBE)", "signs": "agree"}, "reaction_energy_eV": {"rev-vdW-DF2": -0.28, "r²SCAN+rVV10": -0.25, "optB88-vdW": -0.35, "RPBE": -0.15, "range": "0.20 eV, 78% of their mean size (0.10 eV without RPBE)", "signs": "agree"}, "rates": {"about": "By transition-state theory, at kT/h over the highest in free energy of the top and the two sides, with no tunnelling, diffusion or count of equivalent paths. Where two fragments meet, a constant is per site, and is to be multiplied by both coverages. The adsorbate's atoms vibrate harmonically on a rigid slab, with imaginary modes and those under 50 cm⁻¹ raised to that, which understates the entropy of what is loosely bound.", "°C": [200, 300, 400], "forward": {"rev-vdW-DF2_zero_point_change_to_the_top_eV": -0.23, "rev-vdW-DF2_prefactor_over_the_top_at_300_°C_per_s": "9.1e+11", "log10_rate_constant_per_s": {"rev-vdW-DF2": [1.7, 3.6, 4.9], "r²SCAN+rVV10": [0.9, 2.9, 4.3], "optB88-vdW": [1.7, 3.5, 4.8], "RPBE": [0.6, 2.6, 4.0], "range": [1.1, 1.0, 0.9], "range_without_RPBE": [0.8, 0.7, 0.6]}}, "backward": {"rev-vdW-DF2_zero_point_change_to_the_top_eV": -0.08, "rev-vdW-DF2_prefactor_over_the_top_at_300_°C_per_s": "2.8e+13", "log10_rate_constant_per_s": {"rev-vdW-DF2": [-1.4, 1.3, 3.2], "r²SCAN+rVV10": [-2.0, 0.8, 2.7], "optB88-vdW": [-2.2, 0.6, 2.6], "RPBE": [-1.2, 1.4, 3.3], "range": [1.0, 0.8, 0.7], "range_without_RPBE": [0.8, 0.7, 0.6]}}, "from_the_gas": {"about": "Of an ideal gas that is trapped at every collision, and then either leaves or takes this step, on 15 sites a nm².", "collisions_per_site_and_s_at_10_Pa": [20000.0, 18000.0, 16000.0], "log10_chance_per_collision": {"rev-vdW-DF2": [-4.9, -4.5, -4.1], "r²SCAN+rVV10": [-4.8, -4.4, -4.0], "optB88-vdW": [-5.0, -4.5, -4.2], "RPBE": [-9.5, -8.2, -7.3], "range": [4.7, 3.8, 3.3], "range_without_RPBE": [0.2, 0.1, 0.2]}}}, "in_rev-vdW-DF2": {"apart": {"NH3*": "N to 1 Al", "H*": "H to 2 Al", "NH2*": "N to 2 Al"}, "along_the_path": {"before": {"eV_against_the_top_on_the_structures_mesh": -1.2, "parting_N1–H4_Å": 1.03, "bonded": "N to 1 Al"}, "top": {"eV_against_the_top_on_the_structures_mesh": 0.0, "parting_N1–H4_Å": 1.51, "bonded": "N to 1 Al"}, "after": {"eV_against_the_top_on_the_structures_mesh": -1.73, "parting_N1–H4_Å": 2.24, "bonded": "N to 2 Al; H to 1 Ta"}}, "at_the_top": {"bonds_to_the_slab_Å": {"N1–Al(s)": [1.92]}, "own_bonds_Å": {"N1–H2": 1.02, "N1–H3": 1.02}, "bader_charge_e": -0.89, "bader_charges_e": {"N1": -1.33, "H2": 0.36, "H3": 0.35, "H4": -0.27}, "work_function_eV": {"clean": 4.01, "with_it": 3.75}, "largest_move_of_a_slab_atom_Å": 0.2, "wavenumbers_cm-1": "1343i 112 182 298 474 549 610 869 1003 1485 3343 3451", "structure_Å": "N1 0.00 0.00 1.90; H2 -0.49 -0.78 2.34; H3 0.38 0.62 2.63; H4 0.95 -0.59 0.89; Al(s) -0.54 0.58 0.16"}}, "notes": ["No barrier was sought between the gas and its adsorbed state."], "notes_on_the_results": {"doubts": ["The minimum just after the top lies 0.30 eV below the products apart, so the way back from there is that much higher."]}, "run_times": ["a search for a fragment's poses with the learned potential PET-MAD (88 atoms): 133 s on 16 vCPUs (Intel Xeon).", "a search for a step's saddles with the learned potential PET-MAD (88 atoms): 768 s on 16 vCPUs (AMD EPYC).", "rev-vdW-DF2 search for a saddle and its ends in our DFT code, with the learned potential PET-MAD choosing the steps (88 atoms): 661 s on 16 vCPUs (AMD EPYC).", "rev-vdW-DF2 relaxation of a slab in our DFT code (84 atoms): 35 s on 16 vCPUs (AMD EPYC).", "rev-vdW-DF2 single point on a slab in our DFT code, with a search for lower electronic states, 3 runs (84 to 88 atoms): 18 to 626 s each on 16 vCPUs (AMD EPYC, Intel Xeon).", "r²SCAN+rVV10 single point on a slab in our DFT code, with a search for lower electronic states, 2 runs (84 to 88 atoms): 126 to 311 s each on 16 vCPUs (AMD EPYC, Intel Xeon).", "optB88-vdW single point on a slab in our DFT code, with a search for lower electronic states, 2 runs (84 to 88 atoms): 29 to 117 s each on 16 vCPUs (AMD EPYC, Intel Xeon).", "RPBE single point on a slab in our DFT code, with a search for lower electronic states, 2 runs (84 to 88 atoms): 28 to 80 s each on 16 vCPUs (AMD EPYC, Intel Xeon).", "searches for saddles and their ends with a learned potential, and not DFT (88 atoms): 7 s on one shared H100.", "rev-vdW-DF2 force constants of an adsorbate by finite differences in our DFT code (88 atoms): 563 s on 16 vCPUs (Intel Xeon)."]}